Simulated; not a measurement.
{"formula": "Hf4Fe5Al", "space_group": "P4/mmm", "property": "magnetic ground state among collinear orders", "method": {"name": "r²SCAN", "program": "dft", "known_error": "On metals of V to Ni other than oxides and halides in our tests, it told rightly whether a magnet has a net moment or is an antiferromagnet in 82 of 96, made strong magnets' net moments 14% too large on average, and gave moments to 13 of 22 that have no magnetic order. Its competing phases and elements may have used any of our builds. Put on one zero, their energies agreed within 0.13 meV per atom in nine of ten, but about one magnetic run in fifty ended in another state."}, "notes": ["The moments are spins alone, and a site's is that within a sphere whose radius is about 0.4 of its atom's shortest bond.", "A label such as Hf2 counts that element's sites, in the structure's order.", "The values with spin–orbit coupling rest on a further run, with no atom moved and the spins started along c. All the others leave it out.", "Moments that are too large can reverse the polarisation's sign, as they do in iron.", "r²SCAN puts the magnetic metals Cr, Fe and Co too low in energy beside many of their compounds, so one that has been made can seem unstable, most of all where that element is among its competing phases.", "In our tests r²SCAN made most magnetic metals' net moments too large, a few by over half. A weak moment can be several times too large, and even a large one may not be real."], "caution": "Some of these results are doubtful; see the notes after them.", "structure": {"cell": {"a": 3.161, "c": 15.046}, "sites": [["Hf", "2g", 0, 0, 0.103], ["Hf", "2g", 0, 0, 0.309], ["Fe", "1c", 0.5, 0.5, 0], ["Fe", "2h", 0.5, 0.5, 0.2075], ["Fe", "2h", 0.5, 0.5, 0.4202], ["Al", "1b", 0, 0, 0.5]], "relaxed_in": "r²SCAN", "starting_structure": "a calculated one from the Alexandria database"}, "values": {"magnetic_order": "ferrimagnetic", "kind_of_order_is_decided_in_this_method": true, "net_moment_μB_per_formula_unit": 2.49, "magnetisation_T": 0.19, "site_moments_μB": {"Hf2": -0.04, "Fe1": 1.14, "Fe2": -1.13, "Fe3": 2.01, "Al": -0.09}, "spin_polarisation_at_fermi_level_percent": -22, "with_spin_orbit": {"sizes_of_spin_moments_μB": {"Fe": {"from": 1.03, "to": 2.03}}, "net_spin_moment_μB_per_formula_unit": 2.49}, "without_it_on_the_same_k_points": {"sizes_of_spin_moments_μB": {"Fe": {"from": 1.06, "to": 2.03}}, "net_spin_moment_μB_per_formula_unit": 2.49}, "list_of_orders": [{"order": "the ground state's order (spins opposed in none of the Fe3–Fe3 pairs at 2.40 Å, all of the Fe1–Fe2 pairs at 3.12 Å, none of the Fe1–Fe1 pairs at 3.16 Å and all of the Fe2–Fe3 pairs at 3.20 Å)", "energy_meV_per_magnetic_atom": 0}, {"order": "spins opposed in none of the Fe3–Fe3 pairs at 2.40 Å, half of the Fe1–Fe2 pairs at 3.12 Å, none of the Fe1–Fe1 pairs at 3.16 Å and half of the Fe2–Fe3 pairs at 3.20 Å", "energy_meV_per_magnetic_atom": 15.9}, {"order": "spins opposed in none of the Fe3–Fe3 pairs at 2.40 Å, all of the Fe1–Fe2 pairs at 3.12 Å, none of the Fe1–Fe1 pairs at 3.16 Å and none of the Fe2–Fe3 pairs at 3.20 Å", "energy_meV_per_magnetic_atom": 16.8}, {"order": "spins opposed in all of the Fe3–Fe3 pairs at 2.40 Å, none of the Fe1–Fe2 pairs at 3.12 Å, half of the Fe1–Fe1 pairs at 3.16 Å and none of the Fe2–Fe3 pairs at 3.20 Å", "energy_meV_per_magnetic_atom": 76}]}, "ground_state": {"method": "r²SCAN", "program": "dft", "energy_above_hull_meV_per_atom": 153}, "notes_on_the_results": {"notes": ["By their coarse meshes of k-points, the list's energies can be several meV off.", "The polarisation is averaged over about 0.1 eV, and is negative since it favours the minority spin.", "Spins are parallel out to 2.40 Å, and opposed in all of the Fe1–Fe2 pairs at 3.12 Å and in none of the Fe1–Fe1 pairs at 3.16 Å.", "This is the lowest state found from 34 collinear starts. The list's distances and energies, per Fe, are from rougher runs with fewer k-points, on the structure relaxed from parallel spins. Some spins of a parallel start turned over by themselves, so there is no relaxed parallel state to compare with. The list leaves out further states, from +48 up."]}}